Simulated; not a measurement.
{"formula": "K2CuCrSe4", "space_group": "Fddd", "property": "magnetocrystalline anisotropy and orbital moments", "method": {"name": "r²SCAN with spin–orbit coupling, in the projected form, by second variation, summed by tetrahedra", "program": "dft", "known_error": "On 20 ferromagnetic metals in our tests, given their measured structures and orders, it had the measured easy direction for 16 and the anisotropy constant within a factor of two for 10, but another order can reverse its sign. r²SCAN has no unique form for spins that can tilt. On 60 random magnets with small cells, in the DFT code but with smearing, older PAW data and coarser k-meshes, the spin–orbit part in its multicollinear form, which we trust less, differed from the projected form's by a median of 21%, and had the other sign for 6. In the projected form, second variation came within 10% of self-consistent runs for 56 of the 58 of those that had both."}, "notes": ["The anisotropy is for 0 K, and includes the dipolar energy. We haven't tested the orbital moments against measurements.", "The remaining notes are on the crystal's structure and ground state.", "Without a U, r²SCAN+rVV10 can turn an insulating sulfide or selenide with moments into a metal, as r²SCAN did GaV₄S₈ in our tests, though most such metals had no gap in HSE06 either.", "r²SCAN+rVV10 can give a metal moments that are too large, or that the real one lacks, and can choose the wrong order."], "caution": "The crystal's structure or ground state is in some doubt; see the notes after the results.", "structure": {"origin_choice": 2, "cell": {"a": 5.656, "b": 12.904, "c": 23.024}, "sites": [["K", "16g", 0.125, 0.125, 0.4443], ["Cu", "8a", 0.125, 0.125, 0.125], ["Cr", "8b", 0.125, 0.125, 0.625], ["Se", "32h", 0.1091, 0.2731, 0.9321]], "relaxed_in": "r²SCAN+rVV10", "starting_structure": "a calculated one, made by putting other elements into a structure from the Materials Project or the Crystallography Open Database and relaxing it with the learned potential PET-OMat"}, "values": {"anisotropy_constant_MJ_per_m3": 0.097, "anisotropy_energy_meV_per_magnetic_atom": 0.13, "easy_axis": "c", "hard_axis": "a", "direction_is_clear_of_the_k_point_error": true, "spin_magnetisation_T": 0.06, "orbital_moments_μB": {"spins along c": {"Cu": 0.005, "Cr": -0.013, "Se": 0.009}, "spins along b": {"Cu": 0.007, "Cr": -0.011, "Se": 0.007}}}, "ground_state": {"method": "r²SCAN+rVV10", "program": "dft", "energy_above_hull_meV_per_atom": 77, "magnetic_order": "ferromagnetic", "kind_of_order_is_decided_in_this_method": false}, "notes_on_the_results": {"notes": ["Spin–orbit coupling is added to the collinear state by second variation. In r²SCAN the spin moments within atomic spheres are Cu −0.12, Cr 1.53, Se −0.08 μB.", "The easiest direction is c. Spins along b cost 0.127 meV per magnetic atom more, and along a, the hardest, 0.335. The barrier between the first two is K = 0.097 MJ/m³, to within about 0.007 from the k-points and how they are summed.", "In meV per magnetic atom, the energy along b less that along c is made of +0.108 from spin–orbit coupling in second variation with smearing, +0.018 from removing the smearing and +0.000 from the dipolar fields between the atoms (without a sample's shape). Half the change in each element's spin–orbit energy is K −0.001, Cu +0.007, Cr +0.004, Se +0.109. That splits what two elements cause together equally between them, and would add up to the first part if second order were exact.", "Orbital moments are means over a site's atoms, projected on orthogonalised (Löwdin) atomic orbitals, in second variation, and positive where parallel to the atom's spin.", "The anisotropy field 2|K|/M would be 4.4 T and the hardness 6.29, but no field, magnetic hardness or energy product is given as a value where μ₀M is under 0.2 T.", "The dipolar part is summed over the spin density of the run without spin–orbit coupling. It leaves out each atom's field on itself, taking an atom to be all the points that lie nearest to it. With touching spheres as the atoms, it would be +0.001 meV per magnetic atom, in place of +0.000.", "In its projected form, r²SCAN sees the spin density only along the direction that is being tested, so a tilt of the spins away from that direction has no exchange field.", "The finest k-mesh has 960 points. The directions' energies are summed on it by tetrahedra, which have no smearing but converge more slowly with the k-mesh. The density, the spin and orbital moments and the elements' shares have a Gaussian smearing of 0.1 eV. The PAW data and the cutoff, of 528 eV, are the defaults of the DFT code.", "The remaining notes are on the crystal's structure and ground state.", "The magnetic order is undecided, since the lowest states are too close to rank with confidence."]}, "run_times": {"this_property": ["r²SCAN single point (16 atoms, 120 k-points, spin-polarised): 46 s on 8 vCPUs (Intel Xeon).", "NumPy and SciPy, dipolar sum over the spin density: 9 s on 8 vCPUs (Intel Xeon).", "r²SCAN single point with force-theorem magnetic anisotropy, continued from the converged state, 2 runs (16 atoms, 120 k-points, spin-polarised): 97 s and 6.1 min (960-point k-mesh for the non-self-consistent bands) on 8 vCPUs (Intel Xeon).", "Together these used 69 vCPU-minutes."]}}